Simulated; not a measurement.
{"material": "amorphous SiO₂/largely crystalline HfO₂ with an oxide layer of 75% Be and 25% Ce", "family": "dipole layers between amorphous silica and largely crystalline hafnia", "design": {"dopant": "Be", "codopant": "Ce", "share": 25}, "added_cations_1e14_per_cm2": {"Be": 5.44, "Ce": 1.81}, "method": "Learned potentials made this structure. NEP89 quenched the two films, and PET-MAD relaxed them, and then, with every mass set to 25 u, melted the middle of the stack at 5000 K, held it at 3200 K for 4.5 ps, cooled it to 1400 K in 9 ps and then to 100 K, and relaxed it. r²SCAN at 500 eV (PAW, Γ point, dipole correction) then relaxed it for up to 12 steps, towards 0.12 eV/Å. Atoms tagged 0 stayed where the potentials put them, and those tagged 2 moved as one body. The undoped stacks' and crystalline oxides' values were calculated beforehand in the DFT code, with the same PAW files. A threshold shift is the vacuum step of a blank, which is the same stack with a layer of HfO₂, less this stack's.", "check_against_measurements": "This method missed its check: for six elements, differences between mean shifts were 0.32 V off, where 0.25 was allowed and predicting no change gives 0.44. That supports a large change's direction, and not its size. The other quantities are unchecked. No measured shift was compared for Be. No measured shift was compared for Ce.", "limits": "There is no silicon channel, gate metal or fixed charge, and the layer was put at the interface by hand. The potentials have no explicit long-range electrostatics. PET-MAD's energies favour large dipoles more than r²SCAN's do, so it probably exaggerates differences between layers. The slab's free faces can set its gap. The melt's height is fixed by an assumed volume for each oxide, which the added thickness mostly repeats.", "note": "This is one small glass. Its step scatters from glass to glass by 0.6 to 1.2 V, depending on the layer, so only the mean of many is a prediction. A state's shares are as the DFT code divides it among the atoms, and another division would give other shares.", "zero_of_the_shifts": "The blank only adds HfO₂ to HfO₂, which should shift nothing, yet its vacuum step lies 0.26 ± 0.05 V from that of the stack with no layer, for an unknown cause. So the zero of these shifts is unsure by about that much, and those from the blank were mostly more negative than the measured ones. This layer's mean shift is negative from the blank and positive from the stack with no layer, so the calculation doesn't show which way it moves a threshold.", "threshold_shift_of_all_cells_V": {"mean": -0.1, "standard_error": 0.067, "cells": 124, "mean_from_the_stack_with_no_layer": 0.153}, "r2SCAN": {"vacuum_step_hafnia_less_silica_eV": -1.595, "slab_gap_eV": 1.668, "highest_filled_state_shares": {"O": 0.93, "Si": 0.0, "Hf": 0.04, "Be": 0.02, "Ce": 0.01}, "lowest_empty_state_shares": {"O": 0.03, "Si": 0.0, "Hf": 0.0, "Be": 0.0, "Ce": 0.97}, "threshold_shift_V": -0.267, "largest_force_left_eV_per_angstrom": 0.059, "dopants": {"Be": {"effective_coordination_number": 3.55, "oxygen_bond_angstrom": 1.62, "share_of_its_oxygens_on_Si": 0.39, "share_of_its_oxygens_on_Hf": 0.78}, "Ce": {"effective_coordination_number": 3.94, "oxygen_bond_angstrom": 2.143, "share_of_its_oxygens_on_Si": 0.44, "share_of_its_oxygens_on_Hf": 0.67}}, "Si_O_Si_bridges": 41, "oxygens_on_one_Si": 14, "O_O_bonds": 0}, "structure_from_the_learned_potentials": {"cell_angstrom": [10.5, 10.5, 28.0], "elements": "O O O O Si O Si O O O O O Si O O Si Si Si O Si Si O O O Si O Si O O Si O O O Si O O O O O Si Si O O Si O O O O O Si Si O O O O O O Si Si O Si O O O Si Si O O Si O O Si O Hf Hf O O O O O O O O O O O O Hf O O Hf Hf O O O Hf Hf O O Hf O Hf Hf O Hf Hf Hf Hf O O Hf O Hf O O O O O O O O O O Hf O O O O Hf Hf Hf Hf O O O O Hf O Hf O O Hf O O Be O Be O O O O O Ce Ce O Be O Be Be Be O O", "tags": "010011110010000101000110111100010010000011101100100010111111000110101101212112222211122112221222111211121121112222121111211121222112122222212111111111111111111111", "positions_angstrom": [[7.958, 3.794, 7.65], [6.04, 8.439, 10.035], [5.118, 6.359, 5.35], [9.864, 5.05, 6.1], [2.895, 9.708, 9.562], [0.839, 2.847, 9.79], [3.737, 5.08, 10.442], [6.39, 1.533, 11.998], [9.252, 0.925, 7.802], [0.346, 1.408, 5.669], [5.076, 5.854, 9.9], [6.62, 9.999, 7.664], [1.799, 3.466, 8.613], [5.679, 4.941, 7.439], [5.818, 0.955, 5.491], [9.917, 4.368, 14.068], [1.825, 1.175, 6.346], [5.503, 0.742, 13.089], [1.164, 7.209, 6.557], [4.845, 2.131, 6.042], [5.746, 4.946, 5.807], [7.642, 6.537, 9.599], [6.57, 3.15, 9.715], [1.703, 10.051, 6.352], [0.865, 1.334, 10.404], [6.044, 4.159, 14.354], [10.165, 7.01, 12.387], [6.295, 6.827, 12.015], [5.318, 7.782, 7.68], [0.31, 5.913, 7.131], [3.46, 8.271, 6.005], [4.097, 4.533, 11.93], [8.858, 8.914, 8.831], [5.643, 9.071, 8.613], [3.973, 1.269, 12.965], [2.117, 8.838, 8.431], [7.311, 4.863, 5.342], [4.976, 3.59, 5.29], [1.847, 2.175, 7.634], [2.095, 8.552, 6.832], [9.039, 7.353, 9.366], [9.762, 2.86, 13.657], [7.606, 0.626, 9.86], [9.296, 1.217, 6.172], [10.168, 5.433, 12.854], [3.183, 3.973, 9.364], [4.357, 10.012, 8.931], [9.771, 6.56, 8.157], [9.789, 7.254, 10.811], [6.4, 3.652, 8.123], [5.002, 7.804, 6.08], [8.697, 2.614, 5.596], [2.888, 8.865, 10.942], [8.28, 0.032, 5.623], [10.238, 0.258, 9.999], [8.719, 2.522, 11.252], [2.557, 6.216, 10.617], [8.915, 0.029, 9.105], [7.318, 2.019, 10.698], [1.717, 6.985, 15.568], [6.719, 10.214, 6.027], [3.318, 1.574, 5.768], [5.481, 2.404, 7.552], [0.688, 1.468, 12.021], [7.133, 4.241, 15.538], [8.514, 4.124, 6.154], [2.273, 0.638, 9.977], [6.064, 8.851, 5.402], [6.269, 6.847, 10.402], [5.602, 9.567, 13.002], [1.253, 4.799, 7.864], [2.6, 7.449, 11.68], [6.292, 2.528, 20.886], [8.629, 9.391, 18.544], [7.756, 2.526, 22.279], [4.758, 9.995, 16.913], [10.158, 7.956, 19.06], [1.038, 6.029, 20.889], [1.039, 9.533, 20.886], [1.041, 2.532, 20.896], [9.014, 9.542, 20.688], [3.802, 7.782, 22.645], [7.562, 0.808, 18.085], [10.117, 2.512, 16.965], [2.415, 4.316, 19.359], [6.609, 4.274, 22.708], [3.766, 9.543, 20.69], [0.662, 0.712, 17.277], [7.292, 2.921, 16.506], [3.801, 4.28, 22.656], [5.178, 7.777, 21.179], [7.761, 6.025, 22.278], [3.253, 9.566, 14.497], [1.364, 7.781, 22.698], [9.017, 2.529, 20.697], [5.172, 0.779, 21.178], [6.124, 5.845, 18.294], [4.167, 5.533, 17.253], [2.276, 1.073, 18.55], [10.423, 0.782, 21.181], [4.868, 1.019, 18.901], [5.179, 9.206, 15.064], [3.417, 9.862, 18.423], [6.614, 7.776, 22.704], [3.1, 6.193, 18.781], [5.892, 1.307, 16.923], [7.761, 9.53, 22.275], [3.512, 2.773, 18.631], [9.995, 0.786, 19.008], [4.518, 2.796, 16.83], [2.511, 6.029, 22.275], [6.288, 9.528, 20.889], [2.509, 2.53, 22.283], [9.048, 4.28, 22.652], [5.151, 4.238, 19.144], [1.357, 0.779, 22.707], [3.297, 4.873, 14.9], [7.073, 9.014, 15.941], [2.428, 8.074, 18.623], [0.686, 4.442, 15.11], [9.048, 0.778, 22.653], [9.587, 6.828, 16.644], [7.694, 7.468, 18.472], [9.378, 6.059, 18.53], [6.606, 0.779, 22.704], [9.196, 7.768, 13.434], [3.799, 0.782, 22.652], [1.36, 4.283, 22.71], [10.426, 7.782, 21.176], [8.757, 2.662, 18.397], [0.933, 7.884, 17.063], [10.425, 4.278, 21.184], [9.897, 9.563, 16.983], [9.016, 6.031, 20.692], [9.053, 7.783, 22.645], [3.768, 6.026, 20.692], [2.51, 9.533, 22.273], [3.766, 2.534, 20.697], [5.173, 4.275, 21.183], [10.279, 4.137, 19.005], [6.29, 6.024, 20.893], [4.693, 5.42, 13.593], [4.969, 7.393, 19.028], [7.871, 4.614, 18.555], [5.405, 7.908, 12.765], [5.613, 7.322, 14.383], [9.792, 2.283, 12.281], [5.817, 0.782, 14.774], [8.539, 4.819, 14.87], [2.1, 3.613, 17.084], [1.206, 7.566, 12.495], [1.974, 9.7, 16.904], [8.03, 7.366, 15.218], [2.157, 0.57, 13.759], [1.39, 1.594, 15.502], [3.616, 4.244, 16.372], [6.754, 5.616, 16.376], [1.24, 4.396, 18.292], [0.964, 3.102, 16.029], [1.862, 5.542, 15.168], [3.854, 7.236, 12.686], [1.087, 5.991, 18.03]]}, "structure_after_r2SCAN": {"cell_angstrom": [10.5, 10.5, 28.0], "elements": "O O O O Si O Si O O O O O Si O O Si Si Si O Si Si O O O Si O Si O O Si O O O Si O O O O O Si Si O O Si O O O O O Si Si O O O O O O Si Si O Si O O O Si Si O O Si O O Si O Hf Hf O O O O O O O O O O O O Hf O O Hf Hf O O O Hf Hf O O Hf O Hf Hf O Hf Hf Hf Hf O O Hf O Hf O O O O O O O O O O Hf O O O O Hf Hf Hf Hf O O O O Hf O Hf O O Hf O O Be O Be O O O O O Ce Ce O Be O Be Be Be O O", "tags": "010011110010000101000110111100010010000011101100100010111111000110101101212112222211122112221222111211121121112222121111211121222112122222212111111111111111111111", "positions_angstrom": [[7.958, 3.794, 7.65], [6.062, 8.448, 10.033], [5.118, 6.359, 5.35], [9.864, 5.05, 6.1], [2.874, 9.769, 9.523], [0.823, 2.882, 9.78], [3.769, 5.14, 10.358], [6.474, 1.693, 11.95], [9.252, 0.925, 7.802], [0.346, 1.408, 5.669], [5.158, 5.862, 9.863], [6.62, 9.999, 7.664], [1.799, 3.466, 8.613], [5.679, 4.941, 7.439], [5.818, 0.955, 5.491], [9.924, 4.572, 13.893], [1.825, 1.175, 6.346], [5.523, 0.918, 12.966], [1.164, 7.209, 6.557], [4.845, 2.131, 6.042], [5.746, 4.946, 5.807], [7.722, 6.552, 9.679], [6.581, 3.201, 9.704], [1.703, 10.051, 6.352], [0.854, 1.364, 10.375], [6.124, 4.375, 14.2], [10.243, 7.119, 12.254], [6.327, 6.879, 12.028], [5.318, 7.782, 7.68], [0.31, 5.913, 7.131], [3.46, 8.271, 6.005], [4.092, 4.634, 11.863], [8.858, 8.914, 8.831], [5.643, 9.071, 8.613], [3.994, 1.414, 12.744], [2.117, 8.838, 8.431], [7.311, 4.863, 5.342], [4.976, 3.59, 5.29], [1.847, 2.175, 7.634], [2.095, 8.552, 6.832], [9.082, 7.381, 9.345], [9.77, 3.042, 13.572], [7.624, 0.66, 9.847], [9.296, 1.217, 6.172], [10.042, 5.54, 12.597], [3.196, 3.997, 9.333], [4.357, 10.012, 8.931], [9.771, 6.56, 8.157], [9.962, 7.408, 10.693], [6.4, 3.652, 8.123], [5.002, 7.804, 6.08], [8.697, 2.614, 5.596], [2.802, 8.991, 10.929], [8.28, 0.032, 5.623], [10.25, 0.255, 10.001], [8.804, 2.582, 11.148], [2.645, 6.335, 10.476], [8.924, 0.03, 9.104], [7.386, 2.09, 10.639], [1.725, 7.373, 15.362], [6.719, 10.214, 6.027], [3.318, 1.574, 5.768], [5.481, 2.404, 7.552], [0.7, 1.536, 11.993], [7.185, 4.539, 15.391], [8.514, 4.124, 6.154], [2.266, 0.714, 9.899], [6.064, 8.851, 5.402], [6.316, 6.865, 10.404], [5.672, 9.748, 12.897], [1.253, 4.799, 7.864], [2.653, 7.528, 11.582], [6.297, 2.989, 20.632], [8.62, 9.793, 18.274], [7.762, 2.986, 22.025], [4.81, 10.325, 16.775], [10.17, 8.39, 18.807], [1.044, 6.489, 20.636], [1.044, 9.994, 20.632], [1.047, 2.992, 20.642], [9.02, 10.002, 20.435], [3.808, 8.243, 22.391], [7.572, 1.148, 17.882], [10.163, 2.95, 16.724], [2.423, 4.766, 19.127], [6.614, 4.735, 22.454], [3.771, 10.003, 20.436], [0.687, 1.145, 17.065], [7.336, 3.254, 16.392], [3.806, 4.741, 22.402], [5.184, 8.237, 20.926], [7.766, 6.486, 22.024], [3.329, 9.775, 14.346], [1.369, 8.242, 22.444], [9.022, 2.99, 20.443], [5.178, 1.239, 20.924], [6.151, 6.276, 18.068], [4.195, 5.963, 17.007], [2.297, 1.508, 18.33], [10.428, 1.242, 20.927], [4.884, 1.473, 18.664], [5.233, 9.46, 14.978], [3.41, 10.277, 18.212], [6.619, 8.237, 22.45], [3.114, 6.628, 18.527], [5.89, 1.671, 16.763], [7.766, 9.991, 22.021], [3.52, 3.222, 18.388], [10.012, 1.264, 18.768], [4.541, 3.195, 16.588], [2.516, 6.489, 22.021], [6.294, 9.988, 20.636], [2.515, 2.99, 22.03], [9.054, 4.741, 22.398], [5.155, 4.688, 18.899], [1.362, 1.239, 22.454], [3.32, 5.244, 14.691], [7.163, 9.3, 15.751], [2.42, 8.509, 18.387], [0.74, 4.795, 14.841], [9.053, 1.239, 22.4], [9.582, 7.264, 16.403], [7.702, 7.877, 18.24], [9.397, 6.484, 18.294], [6.611, 1.239, 22.45], [9.324, 7.988, 13.254], [3.804, 1.242, 22.398], [1.366, 4.743, 22.456], [10.431, 8.242, 20.922], [8.799, 3.076, 18.164], [0.942, 8.315, 16.828], [10.43, 4.739, 20.93], [9.93, 10.006, 16.754], [9.021, 6.492, 20.438], [9.058, 8.243, 22.392], [3.774, 6.487, 20.438], [2.515, 9.994, 22.02], [3.771, 2.994, 20.444], [5.178, 4.736, 20.93], [10.304, 4.567, 18.754], [6.295, 6.485, 20.639], [4.789, 5.628, 13.414], [4.971, 7.837, 18.771], [7.895, 5.044, 18.342], [5.447, 8.098, 12.699], [5.638, 7.582, 14.296], [9.83, 2.4, 12.226], [5.801, 1.04, 14.632], [8.603, 5.074, 14.746], [2.135, 4.058, 16.857], [1.314, 7.478, 12.476], [2.001, 10.137, 16.653], [8.041, 7.627, 14.953], [2.223, 0.805, 13.686], [1.474, 2.007, 15.309], [3.642, 4.667, 16.15], [6.793, 5.937, 16.164], [1.258, 4.839, 18.057], [1.031, 3.509, 15.813], [1.892, 5.935, 14.918], [3.946, 7.404, 12.535], [1.09, 6.424, 17.794]]}, "run_times": ["melt and quench of 2 cells with the learned potential PET-MAD, 64 runs (162 atoms): 1,854 to 4,591 s each on 4 vCPUs (AMD EPYC, Intel Xeon).", "r²SCAN relaxation, 128 runs (162 atoms): 320 to 6,192 s each on 16 vCPUs (AMD EPYC, Intel Xeon).", "HSE06 single point, 4 runs (162 atoms): 455 to 1,738 s each on 16 vCPUs (AMD EPYC, Intel Xeon)."]}